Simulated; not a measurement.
{"formula": "YAgBi2S5", "space_group": "Cmc2_1", "property": "band gap under pressure", "method": {"name": "r²SCAN+rVV10, from cells of slightly less and more volume with the shape and atoms relaxed, at 0 K", "program": "dft", "known_error": "In our tests of r²SCAN on nine mostly stiff crystals without moments, the gap's dE/d ln V was on average 1.0 eV from the measured one and its dE/dP 7 meV per GPa, though a soft crystal's error per GPa can be many times that."}, "notes": ["The values leave out spin–orbit coupling.", "The remaining notes are on the crystal's structure and ground state.", "The ground state's two gaps alone don't show whether spin–orbit coupling has inverted the bands.", "r²SCAN+rVV10 puts Cu's and Ag's filled d levels too high, so such a compound's gap is typically 0.6 to 1.1 eV too narrow, and can close.", "With spin–orbit coupling a gap in r²SCAN+rVV10 is usually too narrow, unless the bands are inverted, so it needn't be nearer the real one than the gap without."], "caution": "Some of these results are doubtful; see the notes after them.", "structure": {"cell": {"a": 4.001, "b": 17.246, "c": 12.739}, "sites": [["Ag", "4a", 0, 0.0488, 0], ["Y", "4a", 0, 0.2949, 0.4636], ["Bi", "4a", 0, 0.3635, 0.7813], ["Bi", "4a", 0, 0.3932, 0.1983], ["S", "4a", 0, -0.0064, 0.1751], ["S", "4a", 0, 0.1368, 0.4231], ["S", "4a", 0, 0.1953, 0.1046], ["S", "4a", 0, 0.2141, 0.8092], ["S", "4a", 0, 0.4433, 0.3885]], "relaxed_in": "r²SCAN+rVV10", "starting_structure": "a calculated one from the Alexandria database"}, "values": {"gap_slope_with_pressure_meV_per_GPa": null, "gap_slope_with_log_volume_eV": null, "least_direct_gap_slope_with_log_volume_eV": null, "hydrostatic_bulk_modulus_GPa": null}, "ground_state": {"method": "r²SCAN+rVV10", "program": "dft", "energy_above_hull_meV_per_atom": 62, "band_gap_eV": 0.97, "band_gap_with_spin_orbit_eV": 0.66, "magnetic_order": "none"}, "notes_on_the_results": {"notes": ["Under pressure the cell has a strain that costs next to nothing, so no slope is given.", "A small strain leads to a lower energy, so the structure may be unstable, and these results are for it with its symmetry kept.", "The remaining notes are on the crystal's structure and ground state.", "The crystal's relaxation moved far from the starting structure."]}, "run_times": {"this_property": ["r²SCAN+rVV10 relaxation in a fixed cell, 4 runs (18 atoms, 120 k-points): from 34 s (4 steps) to 94 s (14 steps) on 16 vCPUs (AMD EPYC), summing to 4.5 min."]}}